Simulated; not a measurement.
{"formula": "MgPd", "space_group": "Pm-3m", "property": "Raman spectrum", "method": {"name": "harmonic modes at Γ, from force constants by perturbation theory in r²SCAN", "program": "The DFT code, with our own scripts for the modes and their symmetries", "known_error": "In our tests on 8 metals, half of 23 measured Raman lines were met within 2.1%, but three were 13 to 15% off."}, "notes": ["The k-points can move a metal's low modes far: in our tests a denser mesh raised one by half in one metal, and made a large imaginary one real in another."], "values": {"lines_allowed_by_symmetry": 0, "strongest_line_cm-1": null, "strongest_line_percent_of_area": null, "strongest_line_efficiency_1e-9_per_cm_per_sr": 0, "total_efficiency_1e-9_per_cm_per_sr": 0, "lines": [], "optical_modes_by_where_symmetry_allows_them": {"infrared": "T1u"}}, "structure": {"cell": {"a": 3.155}, "sites": [["Mg", "1a", 0, 0, 0], ["Pd", "1b", 0.5, 0.5, 0.5]], "relaxed_in": "r²SCAN", "starting_structure": "a measured one from the Crystallography Open Database"}, "ground_state": {"method": "r²SCAN", "program": "dft", "energy_above_hull_meV_per_atom": 0, "magnetic_order": "none"}, "notes_on_the_results": {"notes": ["There is no first-order Raman line. Weaker scattering by pairs of phonons isn't calculated.", "A separate calculation of its harmonic spectrum, by frozen waves, found no imaginary mode at its own wavevectors."]}, "run_times": {"this_property": ["r²SCAN DFPT Γ-point phonons with their ground state (2 atoms, 6,912 k-points): 25 s on 16 vCPUs (AMD EPYC)."]}}